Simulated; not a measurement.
{"series": "Monolayers with Sn on the site of a cation beside C on the site of an anion", "what_changes": "the host", "about": "These values are gathered from the members' own records, and the series may have further members that aren't given here. A pair of members is compared in the methods that have both. The methods disagree on it if two put it in opposite orders, each by more than any stated margin, and it's otherwise too close to tell if one is within that margin. Signs are counted likewise. A percentage is null where the mean size is within the margin. Agreement between methods doesn't show that they're right.", "quantities": [{"quantity": "the neutral defect's formation energy, with every element from its own phase, in eV", "methods_and_checks": ["Plane-wave DFT, of single defects or pairs in free-standing monolayers, in cells of 72 to 252 sites at Γ, with no spin–orbit coupling. Each charge's lowest shape and spin was searched for, and charged cells are corrected to a lone defect. HSE06, r²SCAN+rVV10 and rev-vdW-DF2 are relaxed on their own lattices. The screened hybrid, whose exact exchange follows the sheet's screening, is a single point on HSE06's structure. X_Y is X on a site of Y, v a vacancy, ad an adatom and i an interstitial. The levels missed their lab check, by about 15% of the gap against 12 that were measured on substrates, and ordered those no better than chance. HSE06's type of doping was right in 24 of 26 cases. No formation energy was checked against a measurement."], "members": [{"member": "Sn_B–C_N in h-BN", "note": "The defect bends or strains the whole cell, so its energies depend on the cell's size, and a substrate would change them.", "HSE06": 9.58, "r²SCAN+rVV10": 9.39, "rev-vdW-DF2": 9.2}, {"member": "Sn_In–C_Se in InSe", "HSE06": 5.17, "r²SCAN+rVV10": 4.97, "rev-vdW-DF2": 4.7}], "agreement": {"margin": 0.1, "all methods": {"on_each_member's_sign": {"agree": 2, "disagree": 0}, "on_each_pair's_order": {"agree": 1, "disagree": 0}}, "r²SCAN+rVV10 against HSE06": {"on_each_member's_sign": {"agree": 2, "disagree": 0}, "on_each_pair's_order": {"agree": 1, "disagree": 0}, "mean_difference": -0.195, "mean_absolute_difference_as_percent_of_the_mean_size": 2.6, "mean_absolute_difference_in_changes_between_members_as_percent_of_their_mean_size": 0.2}, "rev-vdW-DF2 against HSE06": {"on_each_member's_sign": {"agree": 2, "disagree": 0}, "on_each_pair's_order": {"agree": 1, "disagree": 0}, "mean_difference": -0.425, "mean_absolute_difference_as_percent_of_the_mean_size": 5.8, "mean_absolute_difference_in_changes_between_members_as_percent_of_their_mean_size": 2.0}}}, {"quantity": "the (+1/0) level, in eV above the middle of each method's own gap", "methods_and_checks": ["Plane-wave DFT, of single defects or pairs in free-standing monolayers, in cells of 72 to 252 sites at Γ, with no spin–orbit coupling. Each charge's lowest shape and spin was searched for, and charged cells are corrected to a lone defect. HSE06, r²SCAN+rVV10 and rev-vdW-DF2 are relaxed on their own lattices. The screened hybrid, whose exact exchange follows the sheet's screening, is a single point on HSE06's structure. X_Y is X on a site of Y, v a vacancy, ad an adatom and i an interstitial. The levels missed their lab check, by about 15% of the gap against 12 that were measured on substrates, and ordered those no better than chance. HSE06's type of doping was right in 24 of 26 cases. No formation energy was checked against a measurement."], "members": [{"member": "Sn_B–C_N in h-BN", "note": "HSE06's gap is 5.67 eV.", "HSE06": -2.98, "screened hybrid": -2.96, "r²SCAN+rVV10": -3.12, "rev-vdW-DF2": -2.6}, {"member": "Sn_In–C_Se in InSe", "note": "HSE06's gap is 2.27 eV.", "HSE06": -0.56, "screened hybrid": -0.75, "r²SCAN+rVV10": -0.7, "rev-vdW-DF2": -0.35}], "agreement": {"margin": 0.1, "all methods": {"on_each_member's_sign": {"agree": 2, "disagree": 0}, "on_each_pair's_order": {"agree": 1, "disagree": 0}}, "screened hybrid against HSE06": {"on_each_member's_sign": {"agree": 2, "disagree": 0}, "on_each_pair's_order": {"agree": 1, "disagree": 0}, "mean_difference": -0.085, "mean_absolute_difference_as_percent_of_the_mean_size": 5.9, "mean_absolute_difference_in_changes_between_members_as_percent_of_their_mean_size": 8.7}, "r²SCAN+rVV10 against HSE06": {"on_each_member's_sign": {"agree": 2, "disagree": 0}, "on_each_pair's_order": {"agree": 1, "disagree": 0}, "mean_difference": -0.14, "mean_absolute_difference_as_percent_of_the_mean_size": 7.9, "mean_absolute_difference_in_changes_between_members_as_percent_of_their_mean_size": 0.0}, "rev-vdW-DF2 against HSE06": {"on_each_member's_sign": {"agree": 2, "disagree": 0}, "on_each_pair's_order": {"agree": 1, "disagree": 0}, "mean_difference": 0.295, "mean_absolute_difference_as_percent_of_the_mean_size": 16.7, "mean_absolute_difference_in_changes_between_members_as_percent_of_their_mean_size": 7.0}}}, {"quantity": "the (0/-1) level, in eV above the middle of each method's own gap", "methods_and_checks": ["Plane-wave DFT, of single defects or pairs in free-standing monolayers, in cells of 72 to 252 sites at Γ, with no spin–orbit coupling. Each charge's lowest shape and spin was searched for, and charged cells are corrected to a lone defect. HSE06, r²SCAN+rVV10 and rev-vdW-DF2 are relaxed on their own lattices. The screened hybrid, whose exact exchange follows the sheet's screening, is a single point on HSE06's structure. X_Y is X on a site of Y, v a vacancy, ad an adatom and i an interstitial. The levels missed their lab check, by about 15% of the gap against 12 that were measured on substrates, and ordered those no better than chance. HSE06's type of doping was right in 24 of 26 cases. No formation energy was checked against a measurement."], "members": [{"member": "Sn_B–C_N in h-BN", "note": "HSE06's gap is 5.67 eV.", "HSE06": 0.05, "screened hybrid": 0.27, "r²SCAN+rVV10": -0.24, "rev-vdW-DF2": -0.12}, {"member": "Sn_In–C_Se in InSe", "note": "HSE06's gap is 2.27 eV.", "HSE06": 0.86, "screened hybrid": 0.98, "r²SCAN+rVV10": 0.76, "rev-vdW-DF2": 0.61}], "agreement": {"margin": 0.1, "all methods": {"on_each_member's_sign": {"agree": 1, "disagree": 1}, "on_each_pair's_order": {"agree": 1, "disagree": 0}}, "screened hybrid against HSE06": {"on_each_member's_sign": {"agree": 1, "disagree": 0, "too_close_to_tell": 1}, "on_each_pair's_order": {"agree": 1, "disagree": 0}, "mean_difference": 0.17, "mean_absolute_difference_as_percent_of_the_mean_size": 37.4, "mean_absolute_difference_in_changes_between_members_as_percent_of_their_mean_size": 12.3}, "r²SCAN+rVV10 against HSE06": {"on_each_member's_sign": {"agree": 1, "disagree": 0, "too_close_to_tell": 1}, "on_each_pair's_order": {"agree": 1, "disagree": 0}, "mean_difference": -0.195, "mean_absolute_difference_as_percent_of_the_mean_size": 42.9, "mean_absolute_difference_in_changes_between_members_as_percent_of_their_mean_size": 23.5}, "rev-vdW-DF2 against HSE06": {"on_each_member's_sign": {"agree": 1, "disagree": 0, "too_close_to_tell": 1}, "on_each_pair's_order": {"agree": 1, "disagree": 0}, "mean_difference": -0.21, "mean_absolute_difference_as_percent_of_the_mean_size": 46.2, "mean_absolute_difference_in_changes_between_members_as_percent_of_their_mean_size": 9.9}}}]}